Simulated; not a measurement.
{"material": "amorphous Si₂₁Se₇₉", "nominal_atomic_percent": {"Se": 79.0, "Si": 21.0}, "how_its_cells_were_made": "A learned potential (a NEP) cooled 6 melts of about 100 atoms (starting temperature 1200 K) at 0.7 K/ps, under 0.3 GPa, and another, PET-MAD, annealed them. VASP, in r²SCAN+rVV10 without spin, then relaxed each glass's atoms and volume at 0 K. The melts were cooled under a load, which was chosen to bring six trial glasses near their measured densities. So fast a quench leaves more disorder than a real glass has, and the composition may really crystallise or unmix.", "cell": "Number 2 of 6. One cell's values scatter about the glass's.", "atoms_in_the_cell": {"Se": 79, "Si": 21}, "structure": {"method": "A learned potential's quench, last relaxed in r²SCAN+rVV10 by our DFT code.", "cubic_cell_side_angstrom": 14.563, "positions_angstrom": {"Se": [[7.01, 1.46, 0.39], [11.93, 0.27, 2.47], [14.34, 6.45, 13.31], [7.33, 7.1, 14.18], [10.68, 7.8, 10.79], [7.28, 2.31, 4.47], [11.81, 0.61, 9.28], [14.39, 3.55, 8.12], [5.63, 4.23, 13.09], [5.81, 4.75, 2.12], [6.15, 12.99, 9.77], [1.2, 13.48, 2.49], [6.75, 10.93, 10.89], [5.41, 6.51, 12.79], [5.63, 10.99, 3.48], [3.78, 11.51, 8.0], [2.13, 1.24, 14.21], [14.08, 7.01, 2.46], [6.73, 7.55, 9.12], [12.82, 1.21, 5.84], [12.73, 12.36, 4.81], [3.17, 6.86, 8.7], [9.34, 9.87, 2.24], [12.97, 13.15, 8.57], [8.96, 0.18, 10.8], [8.94, 6.43, 6.35], [1.36, 13.7, 6.2], [6.38, 10.45, 5.62], [3.69, 11.44, 12.1], [4.53, 9.32, 11.38], [6.54, 4.15, 5.77], [1.63, 5.36, 14.39], [7.99, 7.29, 4.37], [0.11, 10.75, 8.08], [0.39, 6.77, 6.05], [5.94, 9.14, 2.05], [10.67, 5.09, 12.86], [5.09, 7.34, 7.42], [5.82, 4.23, 9.41], [2.36, 8.25, 12.13], [11.46, 9.59, 9.39], [2.48, 3.92, 10.94], [11.98, 4.75, 4.69], [1.64, 10.28, 0.63], [0.78, 3.91, 3.48], [4.63, 13.09, 0.66], [9.58, 13.28, 0.05], [6.63, 14.41, 11.51], [10.29, 1.88, 1.89], [12.8, 14.37, 13.22], [13.68, 3.09, 11.69], [11.47, 8.07, 14.42], [1.93, 11.36, 9.58], [11.75, 6.35, 8.01], [4.42, 3.74, 0.48], [14.4, 10.69, 4.47], [7.65, 9.67, 9.07], [13.01, 3.7, 0.75], [7.51, 13.9, 3.11], [9.71, 2.95, 7.29], [11.59, 8.56, 4.9], [1.95, 14.19, 12.47], [14.5, 11.18, 11.98], [4.34, 6.06, 3.35], [10.97, 11.11, 12.51], [6.33, 0.97, 7.66], [3.21, 3.21, 7.29], [8.74, 10.8, 5.69], [3.06, 10.17, 6.2], [4.05, 1.14, 2.91], [8.0, 9.19, 13.3], [9.81, 7.68, 1.45], [3.92, 7.94, 2.02], [12.73, 11.55, 1.23], [0.04, 6.58, 9.87], [9.8, 1.66, 12.35], [9.99, 3.74, 11.1], [10.31, 11.41, 10.27], [9.46, 14.14, 6.35]], "Si": [[2.92, 14.45, 1.35], [0.36, 4.33, 10.21], [5.47, 3.06, 7.47], [1.16, 11.42, 6.17], [9.41, 9.08, 4.38], [5.79, 0.13, 1.81], [8.19, 1.47, 6.4], [0.16, 4.99, 1.55], [0.11, 13.08, 13.27], [0.36, 12.16, 0.82], [10.98, 1.06, 7.24], [12.96, 4.61, 13.22], [14.05, 5.63, 4.28], [11.13, 6.54, 5.84], [13.93, 5.77, 7.85], [10.2, 8.96, 12.69], [11.8, 13.55, 0.58], [8.71, 0.34, 1.41], [1.85, 10.28, 12.9], [3.59, 4.62, 9.07], [13.65, 13.73, 6.44]]}}, "density": {"method": "The volume that VASP's r²SCAN+rVV10 gave after the learned potential's quench.", "known_error": "It was about 4% under the measured density in 32 chalcogenide glasses and films.", "g_per_cm3": 3.67}, "thermal_conductivity": {"method": "Calculated by the harmonic theory of Allen and Feldman, in r²SCAN+rVV10 without spin, by our plane-wave PAW DFT code. That relaxed the cell's atoms again at its volume, to 0.003 eV/Å, and found its force constants by perturbation theory, at 300 eV and Γ. They were interpolated to 4×4×4 wavevectors, with the long-ranged forces of the Born charges. A mode's diffusivity sums its couplings to the others by the heat flux, and we gave that sum's delta function a Gaussian's standard deviation of 0.42 meV, which is four spacings of the lower half of the modes. The modes have Bose–Einstein statistics, and the structure is frozen at every temperature. Anharmonicity, the long free paths of sound waves, any electrons' heat and a film's interfaces are left out.", "known_error": "It usually reads low, and it failed its check on changes. For about 35 chalcogenide glasses and films at room temperature, it gave a median of about 0.75 of the measured value, and 0.6 to 1.15 for eight in ten. Most bulk selenides read about 0.7, as did Ge₂Sb₂Te₅, the best-measured film, while one laboratory's films and two Te-rich glasses mostly read high. It followed the changes among bulk Ge–Ga–Se glasses, but among like tellurides it did worse than assuming none. Other temperatures are unchecked, and many such glasses soften or crystallise below 600 K.", "at_300_k_w_per_m_k": 0.141, "along_x_y_and_z_at_300_k_w_per_m_k": [0.19, 0.101, 0.132], "by_temperature_w_per_m_k": {"100 K": 0.12, "150 K": 0.129, "200 K": 0.135, "250 K": 0.138, "300 K": 0.141, "400 K": 0.143, "500 K": 0.145, "600 K": 0.146}}, "dielectric_response": {"method": "Perturbation theory in r²SCAN+rVV10 by our DFT code, on one shifted k-point, with the ions' part from the harmonic modes at Γ. One soft mode can dominate that part in a cell.", "known_error": "These weren't checked against measurements, and defect levels in a quenched cell's gap can inflate them. In 99 chalcogenide cells the electronic constant was a median 6% above that of a method in VASP, and the static one 9%.", "electronic_dielectric_constant": 5.55, "static_dielectric_constant": 7.3, "mean_born_charges_e": {"Se": -0.57, "Si": 2.15}}, "run_times": ["r²SCAN+rVV10 relaxation, perturbation theory with a field and Allen–Feldman sums in our DFT code (100 atoms): 1,015 s on 16 vCPUs (AMD EPYC)."]}